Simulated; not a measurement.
{"formula": "BiCrO4F", "space_group": "C2/m", "property": "phonon spectrum", "method": {"name": "harmonic phonons by finite displacements in r²SCAN", "program": "The DFT code for the forces and phonopy 4.13 for the interpolation, with our own scripts for the force constants and sums", "known_error": "In our tests of r²SCAN on insulators without moments, the highest optical frequency at Γ, without any longitudinal shift, was typically 1.3% from the measured one (91 crystals) and the entropy at 298 K 1.2% (62), with nine in ten within about 6 and 4%, but one soft polar mode was 30% too low."}, "notes": ["The force constants are from frozen waves at 6 distinct wavevectors, on a superlattice that is at least 11 Å across. 3 further waves were calculated apart, and the interpolation doesn't use them.", "The LO–TO splitting is from Born charges and ε∞ found by perturbation theory with r²SCAN.", "The optical frequencies at Γ are without the shift of the longitudinal modes.", "The sums over the modes are given whether or not the crystal survives to each temperature, and leave out anharmonicity and thermal expansion.", "An instability between the calculated wavevectors could be missed, as could a weak one to a uniform strain.", "The Debye temperature is that of a Debye spectrum with the same mean frequency, and can lie far from the usual one, which rests on the sound waves.", "Wavevectors q are in the reciprocal axes of the conventional cell.", "The vibrations are calculated without spin–orbit coupling, which can shift them with such heavy atoms."], "caution": "Some of these results are doubtful; see the notes after them.", "values": {"has_imaginary_modes": false, "highest_frequency_cm-1": 1043, "optical_frequencies_at_gamma_cm-1": [45, 46, 57, 59, 70, 92, 111, 113, 115, 117, 130, 142, 143, 156, 158, 172, 196, 265, 300, 320, 320, 324, 353, 358, 364, 371, 371, 385, 386, 418, 427, 794, 804, 870, 885, 921, 929, 967, 975], "highest_longitudinal_frequency_at_gamma_cm-1": 1043, "frequencies_at_zone_boundary_cm-1": {"q = (1, 0, 0)": [16, 30, 47, 48, 56, 58, 80, 80, 82, 91, 101, 123, 126, 128, 136, 149, 157, 169, 177, 199, 273, 300, 313, 328, 331, 350, 361, 364, 372, 373, 387, 387, 418, 440, 792, 811, 886, 899, 924, 932, 978, 1012], "q = (0, 0, 1/2)": [24, 40, 42, 47, 63, 70, 74, 93, 94, 106, 116, 120, 128, 129, 131, 150, 162, 170, 198, 207, 289, 294, 312, 328, 334, 354, 356, 364, 373, 382, 384, 391, 414, 420, 795, 803, 881, 890, 916, 963, 972, 1024], "q = (1/2, 1/2, 1/2)": [41, 51, 53, 62, 78, 86, 91, 95, 96, 100, 108, 115, 116, 141, 157, 164, 182, 188, 216, 225, 277, 289, 316, 322, 326, 353, 359, 367, 370, 373, 386, 395, 399, 419, 834, 838, 863, 896, 929, 949, 982, 992], "q = (1/2, 1/2, 0)": [41, 45, 48, 54, 74, 76, 85, 88, 104, 104, 111, 118, 132, 134, 154, 154, 163, 182, 215, 226, 271, 301, 317, 324, 337, 353, 357, 364, 367, 370, 377, 396, 408, 434, 844, 847, 865, 890, 923, 932, 972, 1009], "q = (1, 0, 1/2)": [42, 44, 55, 61, 64, 70, 89, 96, 98, 98, 105, 114, 119, 140, 141, 154, 163, 176, 184, 208, 263, 289, 317, 322, 328, 356, 357, 361, 367, 378, 382, 392, 424, 426, 795, 809, 867, 911, 929, 935, 987, 1006]}, "dispersion_cm-1": {"(ζ, 0, 0)": {"ζ = 0": [0, 0, 0, 45, 46, 57, 59, 70, 111, 112, 115, 117, 130, 142, 143, 156, 158, 167, 172, 196, 276, 301, 320, 324, 353, 355, 364, 371, 371, 371, 385, 391, 418, 450, 794, 804, 879, 885, 921, 933, 967, 1038], "ζ = 1/2": [3, 36, 41, 53, 59, 63, 70, 78, 98, 102, 115, 119, 120, 133, 146, 152, 158, 161, 175, 198, 275, 301, 316, 327, 351, 351, 356, 365, 371, 371, 375, 399, 419, 446, 793, 808, 885, 888, 922, 933, 972, 1028], "ζ = 1": [16, 30, 47, 48, 56, 58, 80, 80, 82, 91, 101, 123, 126, 128, 136, 149, 157, 169, 177, 199, 273, 300, 313, 328, 331, 350, 361, 364, 372, 373, 387, 387, 418, 440, 792, 811, 886, 899, 924, 932, 978, 1012]}, "(0, ζ, 0)": {"ζ = 0": [0, 0, 0, 45, 46, 57, 59, 70, 92, 111, 113, 117, 130, 134, 142, 156, 158, 172, 196, 242, 265, 301, 320, 320, 324, 358, 359, 364, 371, 371, 385, 386, 418, 427, 804, 870, 885, 921, 929, 930, 967, 975], "ζ = 1/2*": [28, 29, 46, 62, 64, 78, 78, 96, 99, 102, 107, 125, 126, 137, 141, 152, 175, 185, 212, 234, 272, 301, 317, 325, 330, 356, 360, 368, 370, 376, 386, 389, 409, 416, 845, 847, 852, 920, 928, 932, 971, 993], "ζ = 1": [16, 30, 47, 48, 56, 58, 80, 80, 82, 91, 101, 123, 126, 128, 136, 149, 157, 169, 177, 199, 273, 300, 313, 328, 331, 350, 361, 364, 372, 373, 387, 387, 418, 440, 792, 811, 886, 899, 924, 932, 978, 1012]}, "(0, 0, ζ)": {"ζ = 0": [0, 0, 0, 45, 46, 57, 59, 70, 96, 111, 115, 117, 130, 142, 143, 152, 156, 158, 195, 196, 301, 313, 320, 324, 324, 353, 361, 364, 371, 371, 385, 386, 418, 429, 794, 804, 883, 885, 921, 967, 968, 1026], "ζ = 1/4*": [20, 28, 36, 50, 54, 63, 69, 70, 98, 109, 115, 117, 131, 134, 137, 152, 160, 161, 199, 201, 290, 307, 315, 328, 330, 353, 361, 368, 368, 371, 384, 391, 416, 426, 795, 803, 882, 888, 919, 965, 971, 1025], "ζ = 1/2": [24, 40, 42, 47, 63, 70, 74, 93, 94, 106, 116, 120, 128, 129, 131, 150, 162, 170, 198, 207, 289, 294, 312, 328, 334, 354, 356, 364, 373, 382, 384, 391, 414, 420, 795, 803, 881, 890, 916, 963, 972, 1024]}}, "density_of_states": {"bin_width_cm-1": 100, "percent_of_modes": [22, 23, 8, 24, 5, 0, 0, 1, 8, 9, 2]}, "mean_frequency_cm-1": 345, "mean_frequency_by_element_cm-1": {"Bi": 94, "Cr": 449, "O": 405, "F": 249}, "debye_temperature_of_the_mean_frequency_K": 661, "widest_gap_cm-1": 341, "branch_groups": [{"branches": 20, "range_cm-1": [0, 242], "kinetic_energy_percent": {"O": 47, "Bi": 29, "Cr": 13, "F": 12}}, {"branches": 14, "range_cm-1": [263, 451], "kinetic_energy_percent": {"O": 63, "F": 26}}, {"branches": 8, "range_cm-1": [792, 1043], "kinetic_energy_percent": {"O": 74, "Cr": 26}}], "zero_point_energy_meV_per_atom": 64.1, "vibrational_free_energy_meV_per_atom": {"50 K": 63, "100 K": 60, "200 K": 45, "298 K": 22, "600 K": -85, "1000 K": -282}, "vibrational_entropy_J_per_K_mol_atoms": {"50 K": 3.8, "100 K": 9.5, "200 K": 19.0, "298 K": 26.1, "600 K": 40.9, "1000 K": 53.0}, "isochoric_heat_capacity_J_per_K_mol_atoms": {"50 K": 5.9, "100 K": 10.8, "200 K": 16.4, "298 K": 19.3, "600 K": 22.9, "1000 K": 24.1}, "isochoric_specific_heat_at_298_K_J_per_g_K": 0.392, "mean_on_site_force_constant_N_per_m": {"Bi": 167, "Cr": 983, "O": 246, "F": 86}, "rms_displacement_along_one_axis_at_298_K_Å": null, "rms_displacement_along_one_axis_at_0_K_Å": null, "rms_displacement_by_axis_at_298_K_Å": null}, "structure": {"cell": {"a": 9.503, "b": 7.255, "c": 6.776, "beta": 106.58}, "sites": [["Bi", "4i", 0.2037, 0, 0.1262], ["Cr", "4i", 0.3495, 0, 0.7166], ["O", "4i", 0.2476, 0, 0.4778], ["O", "4i", 0.4801, 0, 0.2741], ["O", "8j", 0.1885, 0.3193, 0.1558], ["F", "4i", 0.0143, 0, 0.8213]], "relaxed_in": "r²SCAN", "starting_structure": "a calculated one from the Alexandria database"}, "ground_state": {"method": "r²SCAN", "program": "dft", "energy_above_hull_meV_per_atom": 0, "magnetic_order": "none"}, "notes_on_the_results": {"notes": ["No mode is imaginary at the wavevectors that were calculated. Between them the interpolation dips to 22i cm⁻¹ in a few modes, which is probably its own error. Calculated directly at q = (1/2, 0, 0), where it gave 21i, the lowest mode is 3 cm⁻¹. At its other dips, calculated directly, the lowest mode is 16 cm⁻¹ at q = (2/5, 0, 2/5), 8 cm⁻¹ at q = (0, 1/4, 0) and 19 cm⁻¹ at q = (1/4, 0, −1/4).", "The zone's boundary is listed only where a wave doubles the cell. The softest mode there has 46% of its kinetic energy on Bi, 30% on O and 22% on Cr, and moves the atoms mostly along b. O moves furthest.", "The displacements are unsettled and may be far off, and the sums at 50 to 200 K are less sure than the rest, since they rest on the longest waves, which the interpolation makes too soft.", "The dispersion's lines are in the reciprocal axes of the conventional cell, and run from Γ up to the wave that doubles the primitive cell. A point with * is interpolated, which is least sure for the lowest branches, and can make a real mode imaginary. At ζ = 0 the longitudinal modes have their shift for that direction. Here the interpolation may well make the lowest modes too soft.", "The remaining notes are on the crystal's structure and ground state.", "Without spin–orbit coupling, a wide gap in r²SCAN of an oxide of Bi is typically within about 10% of the measured edge of absorption."]}, "run_times": {"this_property": ["r²SCAN single point, 31 runs (14 atoms): from 14 s (72 k-points) to 37 s (96 k-points) on 4 vCPUs (AMD EPYC), summing to 14 min.", "r²SCAN single point, 131 runs: from 15 s (28 atoms, 48 k-points) to 3.1 min (70 atoms, 16 k-points) on 16 vCPUs, summing to 1.9 h.", "r²SCAN DFPT permittivity and Born charges with their ground state (14 atoms, 75 k-points, further k-points of its own for the field's response): 18 s on 16 vCPUs (AMD EPYC).", "phonopy, phonon spectrum and thermal properties from given force constants (14 atoms): 5 s on 4 vCPUs (AMD EPYC).", "phonopy, phonon density of states from given force constants (14 atoms): 2 s on 4 vCPUs (AMD EPYC).", "phonopy, phonon dispersion from given force constants (14 atoms): 2 s on 4 vCPUs (AMD EPYC).", "Together these used 32 vCPU-hours."]}}